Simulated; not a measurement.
{"material": "amorphous Ta₅₂Hf₄₈ oxide", "nominal_atomic_percent": {"Hf": 14.72, "O": 69.33, "Ta": 15.95}, "how_its_cells_were_made": "The learned potential PET-MAD-S 1.6 cooled 6 melts of about 100 atoms (starting temperature 4300 to 4500 K) at 95 to 99 K/ps, with its pressure corrected to DFT's, to 45% of their starting temperature, and then to 300 K in a few ps. VASP, in r²SCAN+rVV10 without spin, then relaxed each glass's atoms and volume at 0 K. Springs kept the hot anions from pairing. So fast a quench leaves more disorder than a real glass has, and the composition may really crystallise or unmix.", "cell": "Number 2 of 6. One cell's values scatter about the glass's.", "atoms_in_the_cell": {"Hf": 15, "O": 70, "Ta": 16}, "structure": {"method": "A learned potential's quench, last relaxed in r²SCAN+rVV10 by our DFT code.", "cubic_cell_side_angstrom": 10.819, "positions_angstrom": {"Hf": [[0.9, 8.05, 6.54], [9.79, 6.11, 8.04], [0.92, 0.31, 7.02], [9.74, 5.7, 4.74], [3.9, 7.33, 5.3], [3.76, 0.59, 4.46], [3.82, 0.11, 8.39], [6.48, 0.88, 6.36], [6.56, 1.47, 10.09], [10.08, 1.11, 10.25], [6.3, 1.71, 2.72], [1.14, 5.07, 0.57], [0.38, 0.19, 2.25], [2.83, 7.69, 9.01], [3.68, 4.26, 2.73]], "O": [[5.5, 1.71, 4.61], [8.14, 10.76, 9.69], [5.89, 4.01, 3.01], [4.52, 2.4, 1.89], [10.45, 10.78, 8.6], [3.04, 3.53, 9.1], [7.08, 2.71, 6.91], [8.38, 0.33, 6.73], [0.61, 7.57, 8.69], [7.27, 9.02, 2.29], [5.78, 3.4, 10.4], [5.41, 4.56, 8.18], [0.63, 4.9, 8.11], [9.18, 7.96, 1.13], [4.29, 5.59, 4.18], [9.72, 9.91, 3.3], [2.19, 9.63, 7.48], [1.23, 0.97, 0.39], [10.2, 10.08, 0.47], [3.67, 7.87, 2.6], [6.9, 0.46, 0.98], [5.78, 7.49, 4.34], [1.89, 0.9, 5.27], [7.38, 6.45, 8.26], [10.57, 7.1, 3.41], [10.23, 4.15, 1.39], [10.76, 4.01, 4.21], [7.77, 3.24, 1.43], [8.72, 4.36, 8.63], [1.21, 9.2, 2.27], [2.36, 3.39, 1.03], [2.81, 2.93, 3.95], [5.05, 0.01, 2.8], [7.08, 9.25, 7.75], [6.72, 10.14, 4.85], [10.27, 5.67, 10.17], [4.53, 5.05, 0.88], [4.67, 6.66, 9.41], [6.41, 5.09, 5.72], [0.22, 2.28, 6.73], [5.22, 7.47, 6.8], [8.08, 1.87, 3.65], [8.8, 5.2, 6.42], [6.59, 8.49, 10.36], [0.19, 6.26, 6.16], [9.74, 1.55, 1.45], [1.83, 9.02, 10.27], [2.49, 0.67, 2.57], [9.42, 7.94, 7.11], [2.73, 7.12, 7.06], [4.37, 9.06, 8.86], [6.62, 6.27, 2.09], [1.93, 7.75, 4.7], [8.35, 4.58, 3.64], [0.87, 7.06, 0.96], [8.16, 7.04, 4.26], [10.62, 9.75, 6.17], [4.36, 0.46, 6.46], [2.15, 1.31, 8.33], [9.17, 8.54, 9.59], [2.23, 3.68, 6.37], [0.1, 2.96, 9.76], [5.82, 0.82, 8.39], [7.7, 5.37, 10.75], [8.42, 2.34, 9.97], [2.05, 5.51, 2.41], [4.08, 9.38, 4.69], [4.14, 0.9, 10.39], [2.52, 5.82, 10.05], [0.05, 1.73, 3.63]], "Ta": [[9.41, 2.92, 2.9], [7.15, 4.5, 7.37], [6.44, 4.66, 1.15], [1.9, 7.55, 2.74], [8.96, 9.69, 7.75], [1.39, 3.28, 8.1], [0.11, 8.35, 10.54], [9.09, 8.23, 2.99], [9.09, 4.11, 10.53], [4.3, 4.76, 9.71], [6.52, 5.7, 3.98], [6.06, 7.79, 8.4], [1.25, 2.77, 5.02], [7.92, 9.41, 0.29], [5.8, 9.25, 3.59], [2.96, 1.56, 0.93]]}}, "density": {"method": "The volume that VASP's r²SCAN+rVV10 gave after the learned potential's quench.", "known_error": "It was 4% from the measured density (root mean square) in 45 oxide glasses and dense films.", "g_per_cm3": 8.78}, "thermal_conductivity": {"method": "Calculated by the harmonic theory of Allen and Feldman, in r²SCAN+rVV10 without spin, by our plane-wave PAW DFT code. That relaxed the cell's atoms again at its volume, to 0.003 eV/Å, and found its force constants by perturbation theory, at 500 eV and Γ. They were interpolated to 4×4×4 wavevectors, with the long-ranged forces of the Born charges. A mode's diffusivity sums its couplings to the others by the heat flux, and we gave that sum's delta function a Gaussian's standard deviation of 1.1 meV, which is four spacings of the lower half of the modes. The modes have Bose–Einstein statistics, and the structure is frozen at every temperature. Anharmonicity, the long free paths of sound waves, any electrons' heat and a film's interfaces are left out.", "known_error": "It usually reads low, and it failed its check on films. For about 55 bulk oxide glasses at room temperature, it gave a median 0.8 of the measured value, and 0.65 to 1.1 for eight in ten. About a quarter of those were measured as diffusivities, which we multiplied by our own heat capacities. For 19 oxide and nitride films the median was 0.8 too, but that range was 0.5 to 1.6, and it predicted the changes between one laboratory's films no better than assuming none. In–Zn and In–Ga–Zn oxides read 0.45 to 0.75, and no oxide of Hf or Zr could be checked. Other temperatures are nearly unchecked, and the cold values can be much lower still, as Si₃N₄'s was at 100 K.", "at_300_k_w_per_m_k": 0.797, "along_x_y_and_z_at_300_k_w_per_m_k": [0.824, 0.794, 0.774], "by_temperature_w_per_m_k": {"100 K": 0.389, "150 K": 0.535, "200 K": 0.649, "250 K": 0.734, "300 K": 0.797, "400 K": 0.879, "500 K": 0.926, "600 K": 0.955}}, "dielectric_response": {"method": "Perturbation theory in r²SCAN+rVV10 by our DFT code, on a shifted 2×2×2 mesh, with the ions' part from the harmonic modes at Γ. One soft mode can dominate that part in a cell.", "known_error": "These weren't themselves checked against measurements. In 356 oxide cells both constants were a median 2% above those of a method in VASP, whose static constant erred by about 25% against measured oxides. That one was 1.6 to 1.8 times too high for five of nine films with much La or Zr, and only 0.4 to 0.6 of the four highest measured constants, those of Nb₂O₅, SrTa₂O₆, LaLuO₃ and a bismuth borate.", "electronic_dielectric_constant": 4.51, "static_dielectric_constant": 25.0, "mean_born_charges_e": {"Hf": 5.21, "O": -2.49, "Ta": 6.01}}, "run_times": ["r²SCAN+rVV10 relaxation, perturbation theory with a field and Allen–Feldman sums in our DFT code (101 atoms): 742 s on 16 vCPUs (AMD EPYC)."]}